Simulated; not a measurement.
{"series": "Core levels after a step on several surfaces: first Zr(NMe₂)₄ binds at X–H and loses NMe₂ as HNMe₂; and in this step the grafted group loses NMe₂ as HNMe₂ to another X–H", "what_changes": "the surface", "about": "These values are gathered from the members' own records, and the series may have further members that aren't given here. A pair of members is compared in the methods that have both. The methods disagree on it if two put it in opposite orders, each by more than any stated margin, and it's otherwise too close to tell if one is within that margin. Signs are counted likewise. A percentage is null where the mean size is within the margin. Agreement between methods doesn't show that they're right.", "quantities": [{"quantity": "Zr 3d5/2 binding energy from the clean face's vacuum level, in eV", "methods_and_checks": ["Plane-wave PAW DFT in VASP 6.6.1, as the difference of total energies with and without a core hole, corrected on a surface for the hole's periodic images. Each functional takes the same structure, which r²SCAN+rVV10 in our DFT code relaxed, mostly from a learned potential's proposal. Each element's binding energies are tied to one measured line, so the functionals' agreement on their size shows little, and it's their changes between members that test them. The runs have a frozen core, and on our test molecules r²SCAN's 2p shifts of Al, Si, P and S were on average 6 to 7% larger than all-electron PySCF's, by up to 0.6 eV, and some metals' were off by as large a share or more. A small shift whose initial- and final-state parts nearly cancel can be off by a larger one. A member with unlike atoms of an element gives the sort that its note names. Unless the quantity names an element, that atom can be of another element from one member to the next, as the one that binds comes first. Outside metals each face has its own zero, its vacuum level, so a change of binding energy between faces includes that of their potentials, and spectra wouldn't show it as it stands. Members can differ in their site and coverage, and their own records have the known errors."], "members": [{"member": "amorphous InGaZnO₄ with 6.9 OH per nm²", "note": "3d5/2 of Zr in C4H12N2Zr, bonded to 2 N, and to 3 O of the surface; its own record has a doubt; its sort is unchecked against measurements", "r²SCAN": 185.33, "HSE06": 185.38, "PBEsol": 185.0}, {"member": "amorphous SiO₂ with 4.1 OH per nm²", "note": "3d5/2 of Zr in C4H12N2Zr, bonded to 2 N, and to 2 O of the surface; its own record has a doubt; its sort is unchecked against measurements", "r²SCAN": 186.77, "HSE06": 186.78, "PBEsol": 186.45}, {"member": "hydroxylated hexagonal La₂O₃(0001), with 10.0 OH per nm²", "note": "3d5/2 of Zr in C4H12N2Zr, bonded to 2 N, and to 3 O of the surface; its own record has a doubt; its sort is unchecked against measurements. Its energy was slow to settle, as La₂O₃'s is without a hole too.", "r²SCAN": 183.72, "HSE06": 183.71, "PBEsol": 183.43}, {"member": "hydroxylated monoclinic HfO₂(-111), with 2.3 terminal OH and 2.3 bridging OH per nm²", "note": "3d5/2 of Zr in C4H12N2Zr, bonded to 2 N, and to 4 O of the surface; its own record has a doubt; its sort is unchecked against measurements", "r²SCAN": 185.55, "HSE06": 185.54, "PBEsol": 185.27}, {"member": "hydroxylated monoclinic ZrO₂(-111), with 4.5 bridging OH per nm²", "note": "3d5/2 of Zr in C4H12N2Zr, bonded to 2 N, and to 3 O of the surface; its own record has a doubt; its sort is unchecked against measurements", "r²SCAN": 185.18, "HSE06": 185.16, "PBEsol": 184.91}, {"member": "hydroxylated α-Al₂O₃(0001), with 15.3 bridging OH per nm²", "note": "3d5/2 of Zr in C4H12N2Zr, bonded to 2 N, and to 3 O of the surface; its sort is unchecked against measurements", "r²SCAN": 184.9, "HSE06": 184.92, "PBEsol": 184.58}], "agreement": {"margin": 0.1, "all methods": {"on_each_member's_sign": {"agree": 6, "disagree": 0}, "on_each_pair's_order": {"agree": 14, "disagree": 0, "too_close_to_tell": 1}}, "HSE06 against r²SCAN": {"on_each_member's_sign": {"agree": 6, "disagree": 0}, "on_each_pair's_order": {"agree": 15, "disagree": 0}, "mean_difference": 0.00667, "mean_absolute_difference_as_percent_of_the_mean_size": 0.0, "mean_absolute_difference_in_changes_between_members_as_percent_of_their_mean_size": 2.7}, "PBEsol against r²SCAN": {"on_each_member's_sign": {"agree": 6, "disagree": 0}, "on_each_pair's_order": {"agree": 14, "disagree": 0, "too_close_to_tell": 1}, "mean_difference": -0.302, "mean_absolute_difference_as_percent_of_the_mean_size": 0.2, "mean_absolute_difference_in_changes_between_members_as_percent_of_their_mean_size": 2.6}}}, {"quantity": "N 1s binding energy from the clean face's vacuum level, in eV", "methods_and_checks": ["Plane-wave PAW DFT in VASP 6.6.1, as the difference of total energies with and without a core hole, corrected on a surface for the hole's periodic images. Each functional takes the same structure, which r²SCAN+rVV10 in our DFT code relaxed, mostly from a learned potential's proposal. Each element's binding energies are tied to one measured line, so the functionals' agreement on their size shows little, and it's their changes between members that test them. The runs have a frozen core, and on our test molecules r²SCAN's 2p shifts of Al, Si, P and S were on average 6 to 7% larger than all-electron PySCF's, by up to 0.6 eV, and some metals' were off by as large a share or more. A small shift whose initial- and final-state parts nearly cancel can be off by a larger one. A member with unlike atoms of an element gives the sort that its note names. Unless the quantity names an element, that atom can be of another element from one member to the next, as the one that binds comes first. Outside metals each face has its own zero, its vacuum level, so a change of binding energy between faces includes that of their potentials, and spectra wouldn't show it as it stands. Members can differ in their site and coverage, and their own records have the known errors."], "members": [{"member": "amorphous InGaZnO₄ with 6.9 OH per nm²", "note": "1s of N in C4H12N2Zr, bonded to 2 C and Zr, and to Ga of the surface; its own record has a doubt; its sort is unchecked against measurements", "r²SCAN": 403.15, "HSE06": 403.27, "PBEsol": 403.27}, {"member": "amorphous SiO₂ with 4.1 OH per nm²", "note": "1s of N in C4H12N2Zr, bonded to 2 C and Zr; its own record has a doubt; its sort is unchecked against measurements", "r²SCAN": 403.44, "HSE06": 403.5, "PBEsol": 403.59}, {"member": "hydroxylated hexagonal La₂O₃(0001), with 10.0 OH per nm²", "note": "1s of N in C4H12N2Zr, bonded to 2 C and Zr; its own record has a doubt; its sort is unchecked against measurements. Its energy was slow to settle, as La₂O₃'s is without a hole too.", "r²SCAN": 400.9, "HSE06": 400.95, "PBEsol": 401.04}, {"member": "hydroxylated monoclinic HfO₂(-111), with 2.3 terminal OH and 2.3 bridging OH per nm²", "note": "1s of N in C4H12N2Zr, bonded to 2 C and Zr, and to Hf of the surface; its own record has a doubt; its sort is unchecked against measurements", "r²SCAN": 402.98, "HSE06": 403.08, "PBEsol": 403.15}, {"member": "hydroxylated monoclinic ZrO₂(-111), with 4.5 bridging OH per nm²", "note": "1s of N in C4H12N2Zr, bonded to 2 C and Zr, and to Zr of the surface; its own record has a doubt; its sort is unchecked against measurements", "r²SCAN": 402.17, "HSE06": 402.25, "PBEsol": 402.37}, {"member": "hydroxylated α-Al₂O₃(0001), with 15.3 bridging OH per nm²", "note": "1s of N in C4H12N2Zr, bonded to 2 C and Zr; its sort is unchecked against measurements", "r²SCAN": 401.58, "HSE06": 401.63, "PBEsol": 401.77}], "agreement": {"margin": 0.1, "all methods": {"on_each_member's_sign": {"agree": 6, "disagree": 0}, "on_each_pair's_order": {"agree": 15, "disagree": 0}}, "HSE06 against r²SCAN": {"on_each_member's_sign": {"agree": 6, "disagree": 0}, "on_each_pair's_order": {"agree": 15, "disagree": 0}, "mean_difference": 0.0767, "mean_absolute_difference_as_percent_of_the_mean_size": 0.0, "mean_absolute_difference_in_changes_between_members_as_percent_of_their_mean_size": 2.9}, "PBEsol against r²SCAN": {"on_each_member's_sign": {"agree": 6, "disagree": 0}, "on_each_pair's_order": {"agree": 15, "disagree": 0}, "mean_difference": 0.162, "mean_absolute_difference_as_percent_of_the_mean_size": 0.0, "mean_absolute_difference_in_changes_between_members_as_percent_of_their_mean_size": 3.1}}}, {"quantity": "C 1s binding energy from the clean face's vacuum level, in eV", "methods_and_checks": ["Plane-wave PAW DFT in VASP 6.6.1, as the difference of total energies with and without a core hole, corrected on a surface for the hole's periodic images. Each functional takes the same structure, which r²SCAN+rVV10 in our DFT code relaxed, mostly from a learned potential's proposal. Each element's binding energies are tied to one measured line, so the functionals' agreement on their size shows little, and it's their changes between members that test them. The runs have a frozen core, and on our test molecules r²SCAN's 2p shifts of Al, Si, P and S were on average 6 to 7% larger than all-electron PySCF's, by up to 0.6 eV, and some metals' were off by as large a share or more. A small shift whose initial- and final-state parts nearly cancel can be off by a larger one. A member with unlike atoms of an element gives the sort that its note names. Unless the quantity names an element, that atom can be of another element from one member to the next, as the one that binds comes first. Outside metals each face has its own zero, its vacuum level, so a change of binding energy between faces includes that of their potentials, and spectra wouldn't show it as it stands. Members can differ in their site and coverage, and their own records have the known errors."], "members": [{"member": "amorphous InGaZnO₄ with 6.9 OH per nm²", "note": "1s of C in C4H12N2Zr, bonded to 3 H and N; its own record has a doubt; its sort is unchecked against measurements", "r²SCAN": 290.08, "HSE06": 290.13, "PBEsol": 290.01}, {"member": "amorphous SiO₂ with 4.1 OH per nm²", "note": "1s of C in C4H12N2Zr, bonded to 3 H and N; its own record has a doubt; its sort is unchecked against measurements", "r²SCAN": 291.17, "HSE06": 291.19, "PBEsol": 291.13}, {"member": "hydroxylated hexagonal La₂O₃(0001), with 10.0 OH per nm²", "note": "1s of C in C4H12N2Zr, bonded to 3 H and N; its own record has a doubt; its sort is unchecked against measurements. Its energy was slow to settle, as La₂O₃'s is without a hole too.", "r²SCAN": 289.15, "HSE06": 289.18, "PBEsol": 289.09}, {"member": "hydroxylated monoclinic HfO₂(-111), with 2.3 terminal OH and 2.3 bridging OH per nm²", "note": "1s of C in C4H12N2Zr, bonded to 3 H and N; its own record has a doubt; its sort is unchecked against measurements", "r²SCAN": 290.49, "HSE06": 290.52, "PBEsol": 290.45}, {"member": "hydroxylated monoclinic ZrO₂(-111), with 4.5 bridging OH per nm²", "note": "1s of C in C4H12N2Zr, bonded to 3 H and N; its own record has a doubt; its sort is unchecked against measurements", "r²SCAN": 289.85, "HSE06": 289.87, "PBEsol": 289.81}, {"member": "hydroxylated α-Al₂O₃(0001), with 15.3 bridging OH per nm²", "note": "1s of C in C4H12N2Zr, bonded to 3 H and N; its sort is unchecked against measurements", "r²SCAN": 289.78, "HSE06": 289.8, "PBEsol": 289.74}], "agreement": {"margin": 0.1, "all methods": {"on_each_member's_sign": {"agree": 6, "disagree": 0}, "on_each_pair's_order": {"agree": 14, "disagree": 0, "too_close_to_tell": 1}}, "HSE06 against r²SCAN": {"on_each_member's_sign": {"agree": 6, "disagree": 0}, "on_each_pair's_order": {"agree": 14, "disagree": 0, "too_close_to_tell": 1}, "mean_difference": 0.0283, "mean_absolute_difference_as_percent_of_the_mean_size": 0.0, "mean_absolute_difference_in_changes_between_members_as_percent_of_their_mean_size": 1.5}, "PBEsol against r²SCAN": {"on_each_member's_sign": {"agree": 6, "disagree": 0}, "on_each_pair's_order": {"agree": 14, "disagree": 0, "too_close_to_tell": 1}, "mean_difference": -0.0483, "mean_absolute_difference_as_percent_of_the_mean_size": 0.0, "mean_absolute_difference_in_changes_between_members_as_percent_of_their_mean_size": 1.7}}}, {"quantity": "shift from the substrate's own line, of a surface atom that the species has changed, in eV", "methods_and_checks": ["Plane-wave PAW DFT in VASP 6.6.1, as the difference of total energies with and without a core hole, corrected on a surface for the hole's periodic images. Each functional takes the same structure, which r²SCAN+rVV10 in our DFT code relaxed, mostly from a learned potential's proposal. Each element's binding energies are tied to one measured line, so the functionals' agreement on their size shows little, and it's their changes between members that test them. The runs have a frozen core, and on our test molecules r²SCAN's 2p shifts of Al, Si, P and S were on average 6 to 7% larger than all-electron PySCF's, by up to 0.6 eV, and some metals' were off by as large a share or more. A small shift whose initial- and final-state parts nearly cancel can be off by a larger one. A member with unlike atoms of an element gives the sort that its note names. Unless the quantity names an element, that atom can be of another element from one member to the next, as the one that binds comes first. Outside metals each face has its own zero, its vacuum level, so a change of binding energy between faces includes that of their potentials, and spectra wouldn't show it as it stands. Members can differ in their site and coverage, and their own records have the known errors."], "members": [{"member": "amorphous InGaZnO₄ with 6.9 OH per nm²", "note": "1s of surface O bonded to Ga, and to Zr of the species; its own record has a doubt; its sort is unchecked against measurements", "r²SCAN": -0.22, "HSE06": -0.2, "PBEsol": -0.21}, {"member": "amorphous SiO₂ with 4.1 OH per nm²", "note": "1s of surface O bonded to Si, and to Zr of the species; its own record has a doubt; its sort is unchecked against measurements", "r²SCAN": -1.49, "HSE06": -1.44, "PBEsol": -1.41}, {"member": "hydroxylated hexagonal La₂O₃(0001), with 10.0 OH per nm²", "note": "1s of surface O bonded to 2 La, and to Zr of the species; its own record has a doubt; its sort is unchecked against measurements. Its energy was slow to settle, as La₂O₃'s is without a hole too.", "r²SCAN": 0.37, "HSE06": 0.4, "PBEsol": 0.29}, {"member": "hydroxylated monoclinic HfO₂(-111), with 2.3 terminal OH and 2.3 bridging OH per nm²", "note": "1s of surface O bonded to Hf, and to Zr of the species; its own record has a doubt; its sort is unchecked against measurements", "r²SCAN": -1.17, "HSE06": -1.2, "PBEsol": -1.14}, {"member": "hydroxylated monoclinic ZrO₂(-111), with 4.5 bridging OH per nm²", "note": "1s of surface O bonded to Zr, and to Zr of the species; its own record has a doubt; its sort is unchecked against measurements", "r²SCAN": -0.93, "HSE06": -0.97, "PBEsol": -0.92}, {"member": "hydroxylated α-Al₂O₃(0001), with 15.3 bridging OH per nm²", "note": "1s of surface O bonded to 2 Al, and to Zr of the species; its sort is unchecked against measurements", "r²SCAN": -0.24, "HSE06": -0.21, "PBEsol": -0.23}], "agreement": {"margin": 0.1, "all methods": {"on_each_member's_sign": {"agree": 6, "disagree": 0}, "on_each_pair's_order": {"agree": 14, "disagree": 0, "too_close_to_tell": 1}}, "HSE06 against r²SCAN": {"on_each_member's_sign": {"agree": 6, "disagree": 0}, "on_each_pair's_order": {"agree": 14, "disagree": 0, "too_close_to_tell": 1}, "mean_difference": 0.01, "mean_absolute_difference_as_percent_of_the_mean_size": 4.5, "mean_absolute_difference_in_changes_between_members_as_percent_of_their_mean_size": 5.0}, "PBEsol against r²SCAN": {"on_each_member's_sign": {"agree": 6, "disagree": 0}, "on_each_pair's_order": {"agree": 14, "disagree": 0, "too_close_to_tell": 1}, "mean_difference": 0.01, "mean_absolute_difference_as_percent_of_the_mean_size": 5.0, "mean_absolute_difference_in_changes_between_members_as_percent_of_their_mean_size": 6.7}}}]}